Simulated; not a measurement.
{"formula": "C12H23PSe", "space_group": "P-1", "property": "effective masses", "method": {"name": "r²SCAN+rVV10 without spin–orbit coupling or phonons, as the bare bands' conductivity masses, averaged over each edge's carriers at 300 K", "program": "The DFT code and BoltzTraP2 26.3.1"}, "notes": ["A carrier's mass is the harmonic mean over directions.", "The distance to the next band is the least at one k-point, among the states within 0.1 eV of the edge.", "A density-of-states mass gives the effective density of states at 300 K, and can lie under the conductivity mass where a band isn't parabolic.", "Values are capped at 50 mₑ. A heavier mass is only rough, and the interpolation's noise can make it far too light.", "Coordinates of k are in the reciprocal axes of the conventional cell.", "The remaining notes are on the crystal's structure and ground state.", "In a crystal of molecules, the gap in r²SCAN+rVV10 was typically 35 to 45% narrower than by G₀W₀ in our tests."], "caution": "Some of these results are doubtful; see the notes after them.", "structure": {"cell": {"a": 7.238, "b": 8.939, "c": 10.005, "alpha": 110.81, "beta": 93.54, "gamma": 91.53}, "sites": [["C", "2i", 0.0065, 0.2215, 0.0741], ["C", "2i", 0.0233, 0.2024, 0.2201], ["C", "2i", 0.11, 0.3478, 0.344], ["C", "2i", 0.1792, 0.2045, 0.9889], ["C", "2i", 0.1795, 0.794, 0.4099], ["C", "2i", 0.2221, 0.9634, 0.5164], ["C", "2i", 0.2285, 0.5939, 0.1619], ["C", "2i", 0.2513, 0.7684, 0.2637], ["C", "2i", 0.3175, 0.3876, 0.3462], ["C", "2i", 0.3719, 0.2611, 0.0677], ["C", "2i", 0.4348, 0.2398, 0.3156], ["C", "2i", 0.4462, 0.1558, 0.1517], ["H", "2i", 0.0537, 0.663, 0.9098], ["H", "2i", 0.0298, 0.452, 0.3504], ["H", "2i", 0.0297, 0.7656, 0.3952], ["H", "2i", 0.0933, 0.3271, 0.4443], ["H", "2i", 0.0986, 0.8674, 0.9951], ["H", "2i", 0.1175, 0.8161, 0.7523], ["H", "2i", 0.0949, 0.0942, 0.2149], ["H", "2i", 0.0864, 0.5465, 0.1577], ["H", "2i", 0.1573, 0.2646, 0.9114], ["H", "2i", 0.1595, 0.9836, 0.6176], ["H", "2i", 0.17, 0.0524, 0.4738], ["H", "2i", 0.1911, 0.0777, 0.9244], ["H", "2i", 0.1751, 0.8421, 0.2141], ["H", "2i", 0.2404, 0.7085, 0.4535], ["H", "2i", 0.2573, 0.5813, 0.0521], ["H", "2i", 0.3613, 0.4763, 0.4515], ["H", "2i", 0.3712, 0.9886, 0.5412], ["H", "2i", 0.3678, 0.0404, 0.112], ["H", "2i", 0.3768, 0.1591, 0.3643], ["H", "2i", 0.3978, 0.8087, 0.2762], ["H", "2i", 0.4099, 0.8693, 0.8705], ["H", "2i", 0.4257, 0.7218, 0.6337], ["H", "2i", 0.4659, 0.2626, 0.9867], ["P", "2i", 0.3886, 0.4618, 0.2072], ["Se", "2i", 0.3356, 0.4347, 0.7448]], "relaxed_in": "r²SCAN+rVV10", "starting_structure": "a measured one from the Crystallography Open Database"}, "values": {"electron_mass_mₑ": 1.9, "electron_masses_by_direction_mₑ": {"at 5° from the normal to the bc plane": 0.97, "at 16° from [011]": 3.3, "at 10° from [01−1]": 4.7}, "electron_density_of_states_mass_mₑ": 2.7, "effective_density_of_conduction_states_at_300_K_per_cm3": 1.1e+20, "conduction_bottom_at": "zone-boundary point k = (0, 0.5, 0)", "distance_to_the_next_conduction_band_eV": 0.01, "hole_mass_mₑ": 25, "hole_masses_by_direction_mₑ": {"at 14° from a": 13, "at 18° from c": 29, "at 5° from the normal to the ac plane": "over 50"}, "hole_density_of_states_mass_mₑ": 15, "effective_density_of_valence_states_at_300_K_per_cm3": 1.4e+21, "valence_top_at": "zone-boundary point k = (0.5, 0, 0)", "distance_to_the_next_valence_band_eV": 0.0}, "ground_state": {"method": "r²SCAN+rVV10", "program": "dft", "energy_above_hull_meV_per_atom": 48, "magnetic_order": "none"}, "notes_on_the_results": {"notes": ["The valence band comes within 0.02 eV of its top at the zone-boundary point k = (0, 0.5, 0) too.", "Holes, whose edge lies at the zone-boundary point k = (0.5, 0, 0): 12.9 mₑ at 14° from a, 28.7 at 18° from c and 180 at 5° from the normal to the ac plane, with a harmonic mean of 25.4. Their band comes within 0.02 eV of that edge at the zone-boundary point k = (0, 0.5, 0), where the gap counts as direct. Their density-of-states mass, with all bands and valleys, is 14.9 mₑ. At the edge's own wavevector, the next band lies 0.12 eV lower. Among the states within 0.1 eV of the edge, that vertical distance falls to zero."], "on_the_method": {"known_error": "We have no test on crystals of molecules or on bands as narrow as its holes', whose masses depend strongly on the functional, and whose real carriers often hop as small polarons."}}, "run_times": {"this_property": ["r²SCAN+rVV10 single point with band energies, 5 runs (74 atoms, 24 k-points): from 37 s (bands at 283 k-points) to 80 s (bands at 50 k-points) on 16 vCPUs, summing to 4.2 min.", "BoltzTraP2, band interpolation and Boltzmann transport (74 atoms, 7 bands, 564 irreducible k-points): 5 s on 4 vCPUs (AMD EPYC).", "Together these used 68 vCPU-minutes."]}}